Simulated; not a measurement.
{"formula": "AcPa2NpO8", "space_group": "I-4m2", "property": "magnetic ground state among collinear orders", "method": {"name": "r²SCAN", "program": "dft", "known_error": "On compounds of Ce, Yb and the actinides in our tests, it told rightly whether a magnet has a net moment or is an antiferromagnet in 29 of 41, and gave moments to 30 of 43 that have no magnetic order."}, "notes": ["The moments are spins alone, and a site's is that within a sphere whose radius is about 0.4 of its atom's shortest bond.", "A label such as Pa1 counts that element's sites, in the structure's order.", "The values with spin–orbit coupling rest on a further run, with no atom moved and the spins started along c. All the others leave it out. A small change in an actinide's spin doesn't show that the coupling matters little.", "Few compounds of Pa have been made, so a missing competing phase is likelier than usual.", "A partly filled 5f shell has several states in r²SCAN, and a calculation can end in one that is up to 0.1 eV per atom above the lowest, with another gap and another ranking of the magnetic orders.", "The moments on neptunium are the spins alone, without the orbital moment, which opposes the spin and is usually as large or larger. The real moments on neptunium, and their order, may be quite different, or they may vanish.", "The fillings of the 5f orbitals in these states weren't compared, so some of the difference between them may not be a coupling of the spins.", "r²SCAN puts the filled 5f levels of neptunium too high and the empty ones too low, so the real gap may be much wider than r²SCAN's, as it was by 1.5 to 2 eV in our tests of three dioxides.", "The ground state's two gaps alone don't show whether spin–orbit coupling has inverted the bands."], "caution": "Some of these results are doubtful; see the notes after them.", "structure": {"cell": {"a": 5.579, "c": 10.938}, "sites": [["Ac", "2a", 0, 0, 0], ["Pa", "2b", 0, 0, 0.5], ["Pa", "2c", 0, 0.5, 0.25], ["Np", "2d", 0, 0.5, 0.75], ["O", "16j", 0.2265, 0.2436, 0.3722]], "relaxed_in": "r²SCAN", "starting_structure": "a calculated one from the Alexandria database"}, "values": {"magnetic_order": "antiferromagnetic", "kind_of_order_is_decided_in_this_method": true, "net_moment_μB_per_formula_unit": 0.0, "site_moments_μB": {"Pa1": [0.04, -0.04], "Np": [3.3, -3.3]}, "with_spin_orbit": {"sizes_of_spin_moments_μB": {"Np": 3.08}}, "without_it_on_the_same_k_points": {"sizes_of_spin_moments_μB": {"Np": 3.3}}, "list_of_orders": [{"order": "the ground state's order (spins opposed in half of the Np–Np pairs at 5.57 Å and half at 6.74 Å)", "energy_meV_per_magnetic_atom": -19.9}, {"order": "parallel spins", "energy_meV_per_magnetic_atom": 0}, {"order": "spins opposed in all of the Np–Np pairs at 5.57 Å and half at 6.74 Å", "energy_meV_per_magnetic_atom": 60}, {"order": "spins opposed in none of the Np–Np pairs at 5.57 Å and all at 6.74 Å", "energy_meV_per_magnetic_atom": 231}]}, "ground_state": {"method": "r²SCAN", "program": "dft", "energy_above_hull_meV_per_atom": 38}, "notes_on_the_results": {"notes": ["By their coarse meshes of k-points, the list's energies can be several meV off.", "Spins are opposed in half of the Np–Np pairs at 5.58 Å and in half at 6.74 Å. The spins form alternating (101) layers, 5.0 Å apart.", "This is the lowest state found from four collinear starts. The list's distances and energies, per Np, are from rougher runs with fewer k-points, on the structure relaxed from parallel spins. With the two compared states relaxed and with the full k-points, this state lies 27 meV per Np below parallel spins."]}}